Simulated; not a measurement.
{"formula": "Ag3TiBr2F6", "space_group": "C2/m", "property": "relaxed structure and formation energy", "method": {"name": "r²SCAN", "program": "dft", "known_error": "On oxides and halides in our tests, it missed measured formation enthalpies by 0.07 eV per atom and volumes by 1% on average. Its competing phases and elements may have used any of our builds. Put on one zero, their energies agreed within 0.13 meV per atom in nine of ten, but about one magnetic run in fifty ended in another state."}, "notes": ["A learned potential took the relaxation's first steps, and DFT finished it. No distortion of lower symmetry was looked for, except any that an order of spins or orbitals brings, so the crystal may be unstable against one.", "The hull is built from a list of measured and predicted phases of these elements, in the same method. Most of those were relaxed by a learned potential and then loosely by DFT, which in a few left the potential's cell as it was.", "In our tests the cohesive energies of 22 transition metals missed by 0.4 eV per atom on average, and a compound carries its elements' errors in proportion.", "The states at the Fermi level are averaged over about 0.1 eV.", "A label such as Ag1 counts that element's sites, in the structure's order.", "Our list of phases has no other structure of this formula, so none was compared.", "Without a U, r²SCAN can turn an insulating oxide or halide with moments into a metal.", "r²SCAN can give a metal moments that are too large, or that the real one lacks, and can choose the wrong order."], "structure": {"cell": {"a": 13.192, "b": 6.443, "c": 4.871, "beta": 88.42}, "sites": [["Ag", "2a", 0, 0, 0], ["Ag", "4f", 0.25, 0.25, 0.5], ["Ti", "2d", 0, 0.5, 0.5], ["Br", "4i", 0.1901, 0, 0.1236], ["F", "4i", 0.3787, 0, 0.7061], ["F", "8j", 0.0562, 0.2898, 0.7179]], "relaxed_in": "r²SCAN", "before_relaxation": {"source": "a calculated one from the Alexandria database", "space_group": "C2/m", "cell": {"a": 13.36, "b": 6.556, "c": 5.074, "beta": 90.47}, "sites": [["Ag", "2a", 0, 0, 0], ["Ag", "4f", 0.25, 0.25, 0.5], ["Ti", "2d", 0, 0.5, 0.5], ["Br", "4i", 0.1921, 0, 0.1344], ["F", "4i", 0.3783, 0, 0.691], ["F", "8j", 0.0554, 0.2915, 0.7171]]}}, "values": {"formation_energy_eV_per_atom": -2.02, "energy_above_hull_meV_per_atom": 13, "cohesive_energy_eV_per_atom": 3.79, "band_gap_eV": 0.0, "states_at_fermi_level_per_eV_per_atom": 0.41, "unenhanced_sommerfeld_coefficient_mJ_per_K2_per_mol_of_atoms": 0.97, "density_g_per_cm3": 5.18, "volume_Å3_per_atom": 17.24, "magnetic_order": "ferromagnetic", "kind_of_order_is_decided_in_this_method": true, "net_moment_μB_per_formula_unit": 0.87, "dimensions_of_bonding": 3, "is_polar": false, "nearest_neighbours_Å": {"Ti–F": 1.87, "Ag–F": 2.42, "Ag–Br": 2.58}, "neighbours": {"Ag1": "4 F at 2.42 Å and 2 Br at 2.60 Å [AgF₄Br₂ octahedron, uneven bonds, angles 79 to 101°]", "Ag2": "4 F (2 at 2.56 and 2 at 2.75 Å) and 2 Br at 2.58 Å", "Ti": "6 F (2 at 1.87 and 4 at 1.88 Å) [TiF₆ octahedron]", "Br": "3 Ag (2 at 2.58 and 1 at 2.60 Å)", "F1": "1 Ti at 1.87 Å and 2 Ag at 2.56 Å", "F2": "1 Ti at 1.88 Å and 2 Ag at 2.42 and 2.75 Å"}, "shortest_distances_of_other_pairs_Å": {"Ag–Ag": 3.22, "Ag–Ti": 3.67}, "lowest_mixture_of_other_formulas": [{"formula": "Ag2TiF6", "space_group": "P-31m", "share_of_atoms": 0.75, "formation_energy_eV_per_atom": -2.602, "structure_is_by_analogy": true}, {"formula": "Ag2Br3", "space_group": "Cm", "share_of_atoms": 0.208, "formation_energy_eV_per_atom": -0.392, "structure_is_from": "Alexandria"}, {"formula": "Br2", "share_of_atoms": 0.042}], "energy_above_that_mixture_meV_per_atom": 13}, "notes_on_the_results": {"notes": ["Through its 2 Br and 4 F, Ag1 shares corners with 8 Ag (Ag–F/Br–Ag 114 to 119°) and 4 Ti. Through its 2 Br and 4 F, Ag2 shares edges with 2 Ag and 2 Ti, and corners with 4 Ag (Ag–F/Br–Ag 114 to 119°). Through its 6 F, Ti shares edges with 4 Ag, and corners with 4 Ag.", "The formation energy is relative to fcc Ag, ω-Ti (lower in r²SCAN than its usual form), solid Br₂ and F₂ molecules.", "Its Fermi level lies about 0.3 eV below a gap of about 2.6 eV, with 1 hole between them for every 12 atoms."]}, "run_times": {"relaxation_and_ground_state": ["The learned potential PET-MAD, first guess at the structure, which DFT may not use (12 atoms): 14 s on 4 vCPUs (AMD EPYC).", "r²SCAN single point, 9 runs (12 atoms): from 17 s (90 k-points, light settings) to 55 s (90 k-points, spin-polarised, light settings) on 4 vCPUs (Intel Xeon), summing to 5.1 min.", "r²SCAN single point, 12 runs (spin-polarised): from 8 s (12 atoms, 144 k-points, light settings) to 2.5 min (24 atoms, 288 k-points) on 16 vCPUs, summing to 9.0 min.", "r²SCAN relaxation (12 atoms, 192 k-points, spin-polarised, 7 steps): 29 s on 16 vCPUs (Intel Xeon).", "r²SCAN single point with band energies, 2 runs (12 atoms, 576 k-points, spin-polarised): 32 s (bands at 10 k-points) and 45 s (bands at 286 k-points) on 16 vCPUs (Intel Xeon).", "Together these used 3.2 vCPU-hours."]}}